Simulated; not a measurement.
{"formula": "Hf4FeNi", "space_group": "I422", "property": "magnetic moments under pressure", "method": {"name": "r²SCAN, from cells of slightly less and more volume with the shape and atoms relaxed, at 0 K", "program": "dft", "known_error": "In our tests of r²SCAN on three strongly magnetic metals, the net moment's fall with pressure was within 12% of the measured one in two of them, but three times too small in YFe₂, and in 29 crystals whose d ln m/d ln V was 1 or more, another meta-GGA found no magnetic order in half, and typically differed by a factor of two in the rest."}, "notes": ["The values leave out spin–orbit coupling.", "The remaining notes are on the crystal's structure and ground state.", "r²SCAN puts the magnetic metals Cr, Fe and Co too low in energy beside many of their compounds, so one that has been made can seem unstable, most of all where that element is among its competing phases.", "r²SCAN can give a metal moments that are too large, or that the real one lacks, and can choose the wrong order."], "values": {"log_moment_slope_with_log_volume": 5.86, "hydrostatic_bulk_modulus_GPa": 126}, "structure": {"cell": {"a": 6.273, "c": 5.502}, "sites": [["Hf", "8j", 0.1736, 0.6736, 0.25], ["Fe", "2a", 0, 0, 0], ["Ni", "2b", 0, 0, 0.5]], "relaxed_in": "r²SCAN", "starting_structure": "a calculated one from the Alexandria database"}, "ground_state": {"method": "r²SCAN", "program": "dft", "energy_above_hull_meV_per_atom": 70, "magnetic_order": "antiferromagnetic"}, "notes_on_the_results": {"notes": ["With 2% less and more volume (steps of 0.02 in ln V), and the shape and atoms relaxed, in the same magnetic order, the pressure changes by +2.64 and −2.40 GPa, which is a bulk modulus of 126 GPa. Each 1% of volume changes a by 0.33% and c by 0.35%.", "The integral of the spin density's size, which is 0.39 μB per atom, changes by −11.18% when squeezed and by +12.25% when stretched, so d ln m/d ln V is 5.86."]}, "run_times": {"this_property": ["r²SCAN relaxation in a fixed cell, 8 runs (12 atoms, 384 k-points, spin-polarised): from 1.8 min (2 steps) to 4.6 min (3 steps) on 16 vCPUs, summing to 22 min."]}}